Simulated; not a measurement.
{"formula": "ScNbIr2Bi2", "space_group": "Pmn2_1", "property": "refractive index and optical absorption", "method": {"name": "r²SCAN with spin–orbit coupling, by independent particles, with the shift that would give HSE06's gap without the coupling, and without excitons, local fields or phonons", "program": "dft", "known_error": "In our tests it missed 15 measured gaps of compounds of Tl, Pb or Bi by 0.4 eV on average, mostly too low, and eight refractive indices were 4% too high."}, "notes": ["Each transition is smeared by 0.1 eV, which limits how well an onset is placed.", "The onsets share the error of HSE06's gap. In our tests on nine compounds of Pd, Pt or Ir without moments, none an oxide, fluoride or chloride, HSE06 missed the measured gap by 0.3 eV on average, either way.", "The remaining notes are on the crystal's structure and ground state.", "Without spin–orbit coupling, the gap in r²SCAN of a compound of Pb, Bi or Po can be far wider than the real one, as it is in PbTe and Bi₂Te₃."], "caution": "Some of these results are doubtful; see the notes after them.", "values": {"refractive_index_at_long_wavelengths": 4.25, "electronic_permittivity": 18.1, "refractive_index_at_589_nm": 5.36, "refractive_index_at_589_nm_by_polarisation": {"along a": 5.38, "along b": 5.32, "along c": 5.39}, "birefringence_at_long_wavelengths": 0.029, "birefringence_at_589_nm": 0.068, "abbe_number": null, "onset_of_direct_absorption_at_1_per_μm_eV": 0.95, "onset_above_band_gap_eV": 0.16, "onset_of_direct_absorption_at_10_per_μm_eV": 1.78, "direct_absorption_at_589_nm_per_μm": 28, "efficiency_of_an_ideal_solar_cell_0.5_μm_thick_by_direct_absorption_percent": 23.3}, "structure": {"cell": {"a": 4.511, "b": 9.007, "c": 6.37}, "sites": [["Sc", "2a", 0, 0.1249, 0], ["Nb", "2a", 0, 0.6229, 0.023], ["Ir", "2a", 0, 0.3871, 0.2813], ["Ir", "2a", 0, 0.8603, 0.2437], ["Bi", "2a", 0, 0.1185, 0.4969], ["Bi", "2a", 0, 0.6327, 0.5292]], "relaxed_in": "r²SCAN", "starting_structure": "a calculated one from the Open Quantum Materials Database"}, "ground_state": {"method": "r²SCAN", "program": "dft", "energy_above_hull_meV_per_atom": 24, "magnetic_order": "none"}, "notes_on_the_results": {"notes": ["Every transition is moved up by 0.32 eV, which without the coupling would make the least direct gap 0.83 eV, as in HSE06. The coupling narrows r²SCAN's least direct gap by 0.03 eV, to 0.48 eV, which the shift makes 0.80 eV. It narrows r²SCAN's band gap by 0.03 eV, and the same change turns the 0.83 eV in HSE06 into 0.80 eV.", "Some polarisation reaches 1 per μm at 0.85 eV, and at 1.14 eV all of them do, a spread of 0.30 eV. By axis, it is first reached at 0.85 eV along a, 1.14 eV along b and 1.05 eV along c.", "Up to 8 eV, the mean ε₂, smoothed by 0.1 eV, has a peak of 24 at 2.9 eV.", "Light of 589 nm lies above the direct gap, so the index there is the real part of a complex one, which we haven't tested and which can change fast with the wavelength. The mean index doesn't rise from 656 nm to 486, where it is 5.36 and 4.93, so it has no Abbe number.", "Sunlight (AM1.5G) offers 54.7 mA/cm² above the band gap of 0.80 eV, of which a film 500 nm thick on a mirror, with no reflection at its front, absorbs 49.4. With only the radiative loss of a perfect absorber with that gap, a film's efficiency would be 23.3%.", "Without the coupling, by the same functional and shift, absorption would reach 1 per μm at 1.03 eV, which is 0.20 eV above its band gap of 0.83 eV; the spread between polarisations would be 0.41 eV; at 589 nm the absorption would be 27 per μm and the index 5.50; a film's efficiency would be 23.5%.", "The coupling could be strong enough here to have inverted the bands, which this crystal's symmetry wouldn't show. If it has, this isn't an ordinary insulator's spectrum."]}, "run_times": {"this_property": ["r²SCAN single point (12 atoms, 36 k-points): 11 s on 4 vCPUs (AMD EPYC).", "HSE06 single point with band energies (12 atoms, 72 k-points, bands at 4 k-points): 43 s on 16 vCPUs (AMD EPYC).", "r²SCAN+SOC single point with band energies (12 atoms, 60 k-points, with a search for the band edges over many further k-points): 22 s on 16 vCPUs (AMD EPYC).", "r²SCAN+SOC ground state and band symmetries (12 atoms, 96 k-points): 2.1 min on 16 vCPUs (AMD EPYC).", "r²SCAN+SOC single point with independent-particle optics (12 atoms, 108 k-points, 2,916-point k-mesh for the optics, 356 bands): 21 min on 16 vCPUs (AMD EPYC).", "r²SCAN single point with independent-particle optics (12 atoms, 108 k-points, 2,916-point k-mesh for the optics, 178 bands): 3.0 min on 16 vCPUs (AMD EPYC).", "r²SCAN single point with independent-particle optics (12 atoms, 120 k-points, 60-point k-mesh for the optics, 178 bands, k·p interpolation between the k-points): 2.1 min on 4 vCPUs (AMD EPYC).", "Together these used 7.4 vCPU-hours."]}}